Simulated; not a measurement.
{"formula": "TiMn3", "space_group": "C2/m", "property": "Bader charges", "method": {"name": "r²SCAN, with Bader's analysis of the density", "program": "our DFT code", "known_error": "In our tests on over 100 crystals, our DFT code's and VASP's mean charges of an element differed by 0.01 e in the median, and by about 0.3 e at most, in perchlorates, where our DFT code's match a calculation with all the electrons."}, "notes": ["Sites are numbered by element in the order of the structure's list, and are given only where an element's atoms differ by 0.05 e or more.", "A Bader charge is not an oxidation state: in a salt it's usually smaller, and in an alloy it also counts how the atoms share the space.", "Our own script averages the atoms' charges, and gives any maximum of the density on a bond between two like atoms of a non-metal or metalloid to those atoms.", "Electrons between the atoms, as in an electride, count as an atom's unless the density has a maximum there.", "The remaining notes are on the crystal's structure and ground state.", "r²SCAN can give a metal moments that are too large, or that the real one lacks, and can choose the wrong order.", "r²SCAN's large moments on Mn made several metals' volumes over 5% too large in our tests."], "caution": "The crystal's structure or ground state is in some doubt; see the notes after the results.", "structure": {"cell": {"a": 8.558, "b": 5.022, "c": 8.53, "beta": 110.91}, "sites": [["Ti", "2a", 0, 0, 0], ["Ti", "4i", 0.1275, 0, 0.4218], ["Mn", "2d", 0, 0.5, 0.5], ["Mn", "4i", 0.3333, 0, 0.0101], ["Mn", "4i", 0.409, 0, 0.7355], ["Mn", "8j", 0.1752, 0.2472, 0.7434]], "relaxed_in": "r²SCAN", "starting_structure": "a calculated one from the Alexandria database"}, "values": {"mean_charges_e": {"Ti": 1.25, "Mn": -0.42}, "charges_of_unlike_sites_e": {"Ti1": 1.31, "Ti2": 1.23, "Mn1": -0.55, "Mn2": -0.32, "Mn3": -0.38, "Mn4": -0.46}, "mean_basin_volumes_Å3": {"Ti": 11.8, "Mn": 15.1}}, "ground_state": {"method": "r²SCAN", "program": "our DFT code", "energy_above_hull_meV_per_atom": 131, "magnetic_order": "antiferromagnetic"}, "notes_on_the_results": {"notes": ["The remaining notes are on the crystal's structure and ground state.", "The crystal's relaxation began in space group R-3m with 12 atoms in the primitive cell, and didn't keep that symmetry.", "Another structure of this formula, one built by analogy in space group P6_3/mmc, lies 100 meV per atom below the crystal."]}, "run_times": {"this_property": ["Our DFT code, r²SCAN single point with Bader charges (24 atoms, 270 k-points, spin-polarised): 1.8 min on 16 vCPUs (Intel Xeon)."]}}